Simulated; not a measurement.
{"formula": "MgInCrO4", "space_group": "P4_122", "property": "Bader charges", "method": {"name": "r²SCAN+U (U = 1 eV on Cr), with Bader's analysis of the density", "program": "our DFT code", "known_error": "In our tests on over 100 crystals, our DFT code's and VASP's mean charges of an element differed by 0.01 e in the median, and by about 0.3 e at most, in perchlorates, where our DFT code's match a calculation with all the electrons."}, "notes": ["A Bader charge is not an oxidation state: in a salt it's usually smaller, and in an alloy it also counts how the atoms share the space.", "Our own script averages the atoms' charges, and gives any maximum of the density on a bond between two like atoms of a non-metal or metalloid to those atoms.", "The remaining notes are on the crystal's structure and ground state.", "In our tests on oxides, the gap in r²SCAN with a U missed measured ones by 0.5 eV on average, and was about as often too wide as too narrow.", "r²SCAN+U can choose the wrong magnetic order, or give one to a crystal that really has none."], "values": {"mean_charges_e": {"Mg": 1.75, "In": 1.93, "Cr": 1.86, "O": -1.38}, "mean_basin_volumes_Å3": {"Mg": 5.5, "In": 11.3, "Cr": 7.7, "O": 14.1}}, "structure": {"cell": {"a": 6.13, "c": 8.595}, "sites": [["Mg", "4c", 0.2509, 0.2509, 0.375], ["In", "4a", 0, 0.2631, 0], ["Cr", "4b", 0.5, 0.2641, 0], ["O", "8d", 0.0283, 0.2661, 0.7481], ["O", "8d", 0.267, 0.4918, 0.9836]], "relaxed_in": "r²SCAN+U (U = 1 eV on Cr)", "starting_structure": "a calculated one from the Open Quantum Materials Database"}, "ground_state": {"method": "r²SCAN+U", "program": "our DFT code", "energy_above_hull_meV_per_atom": 42, "magnetic_order": "antiferromagnetic"}, "run_times": {"this_property": ["Our DFT code, r²SCAN+U single point with Bader charges (56 atoms, 54 k-points, spin-polarised): 57 s on 16 vCPUs (AMD EPYC)."]}}